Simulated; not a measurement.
{"formula": "Na2PtC2", "space_group": "P-3m1", "property": "Seebeck coefficient against doping and temperature", "of": {"carriers": "electrons"}, "method": {"name": "Boltzmann equation at a constant relaxation time, on r²SCAN's bands with spin–orbit coupling", "program": "The DFT code and BoltzTraP2 26.3.1", "known_error": "In our tests on 18 doped crystals with gaps under 1 eV in r²SCAN, it missed 76 measured coefficients by 24 μV/K in the median, and nine in ten by under 100."}, "notes": ["BoltzTraP2 interpolated the bands from 532 k-points that symmetry leaves distinct, and misses further points near the edges by about 1 meV.", "The undoped values hang on the gap, and the coefficient above all on the assumption that electrons and holes have the same relaxation time.", "Each mass is that of one parabolic band with as many electrons and the same conductivity or Seebeck coefficient. Those are of the electrons alone, and count the undoped crystal's own among them.", "The values without an axis are for grains of all orientations side by side.", "While one sign of carrier conducts, the coefficient depends on how the relaxation time changes with energy, and not on its length. The second set of values has scattering in proportion to the density of states, which in doped crystals missed measurements by more, nearly always falling short, and sometimes had the wrong sign.", "Doping only moves the Fermi level in the static crystal's bands, which is crude at 10²¹ per cm³. Phonon drag and polarons are left out, and whether the crystal can be so doped or so heated isn't calculated.", "The remaining notes are on the crystal's structure and ground state.", "The ground state's two gaps alone don't show whether spin–orbit coupling has inverted the bands.", "In an intermetallic compound, boride, carbide or silicide of a transition metal, the gap in r²SCAN can be too wide as well as too narrow.", "With spin–orbit coupling a gap in r²SCAN is usually too narrow, unless the bands are inverted, so it needn't be nearer the real one than the gap without."], "caution": "Some of these results are doubtful; see the notes after them.", "structure": {"cell": {"a": 4.484, "c": 5.189}, "sites": [["Na", "2d", "1/3", "2/3", 0.272], ["Pt", "1a", 0, 0, 0], ["C", "2c", 0, 0, 0.3781]], "relaxed_in": "r²SCAN", "starting_structure": "a calculated one from the Materials Project"}, "values": {"net_doping_per_cm3": [1e+18, 1e+19, 1e+20, 1e+21], "seebeck_coefficient_microvolt_per_K": {"300 K": [-242, -192, -62, null], "600 K": [-74, -122, -115, null], "900 K": [-44, -61, -125, null]}, "seebeck_coefficient_with_scattering_by_density_of_states_microvolt_per_K": {"300 K": [-280, -146, -31, null], "600 K": [-178, -163, -67, null], "900 K": [-136, -133, -92, null]}, "seebeck_coefficient_by_axis_microvolt_per_K": {"a": {"300 K": [-330, -199, -66, null], "600 K": [-240, -226, -122, null], "900 K": [-212, -207, -158, null]}, "c": {"300 K": [-210, -189, -61, null], "600 K": [-21, -83, -111, null], "900 K": [9, -11, -110, null]}}, "conductivity_over_relaxation_time_1e18_per_ohm_m_s": {"300 K": [0.34, 1.8, 15, null], "600 K": [3.1, 3.7, 14, null], "900 K": [8.8, 9.2, 16, null]}, "conductivity_over_relaxation_time_by_axis_1e18_per_ohm_m_s": {"a": {"300 K": [0.14, 0.83, 7.3, null], "600 K": [1.1, 1.5, 7.0, null], "900 K": [3.2, 3.5, 7.4, null]}, "c": {"300 K": [0.74, 3.9, 31, null], "600 K": [7.1, 8.1, 29, null], "900 K": [20, 21, 32, null]}}, "undoped_seebeck_coefficient_microvolt_per_K": {"300 K": -156, "600 K": -68, "900 K": -42}, "undoped_seebeck_coefficient_with_scattering_by_density_of_states_microvolt_per_K": {"300 K": -303, "600 K": -179, "900 K": -137}, "undoped_seebeck_coefficient_by_axis_microvolt_per_K": {"a": {"300 K": -344, "600 K": -241, "900 K": -212}, "c": {"300 K": -98, "600 K": -13, "900 K": 12}}, "undoped_conductivity_over_relaxation_time_1e18_per_ohm_m_s": {"300 K": 0.25, "600 K": 3.1, "900 K": 8.8}, "undoped_conductivity_over_relaxation_time_by_axis_1e18_per_ohm_m_s": {"a": {"300 K": 0.089, "600 K": 1.1, "900 K": 3.2}, "c": {"300 K": 0.57, "600 K": 7.1, "900 K": 20}}, "undoped_carriers_of_each_sign_per_cm3": {"300 K": 1e+18, "600 K": 1.4e+19, "900 K": 4.5e+19}, "fermi_level_above_the_conduction_band_bottom_eV": {"300 K": [-0.04, 0.02, 0.16, null], "600 K": [-0.01, 0.01, 0.14, null], "900 K": [0.02, 0.03, 0.12, null]}, "conductivity_mass_in_electron_masses": {"300 K": [0.15, 0.15, 0.19, null], "600 K": [0.17, 0.18, 0.2, null], "900 K": [0.2, 0.2, 0.21, null]}, "seebeck_mass_in_electron_masses": {"300 K": [0.42, 0.42, 0.46, null], "600 K": [0.45, 0.45, 0.47, null], "900 K": [0.48, 0.48, 0.5, null]}, "highest_power_factor_over_relaxation_time_1e10_W_per_m_K2_s": {"300 K": 7.5, "600 K": 19, "900 K": 33}, "doping_at_that_power_factor_per_cm3": {"300 K": 2e+19, "600 K": 1e+20, "900 K": 3e+20}, "seebeck_coefficient_at_that_power_factor_microvolt_per_K": {"300 K": -135, "600 K": -113, "900 K": -98}, "with_a_coefficient_of_at_least_100_microvolt_per_K": {"highest_power_factor_over_relaxation_time_1e10_W_per_m_K2_s": {"900 K": 33}, "doping_at_that_power_factor_per_cm3": {"900 K": 3e+20}, "seebeck_coefficient_at_that_power_factor_microvolt_per_K": {"900 K": -101}}, "gap_of_these_bands_eV": 0.16}, "ground_state": {"method": "r²SCAN", "program": "dft", "energy_above_hull_meV_per_atom": 0, "magnetic_order": "none"}, "notes_on_the_results": {"notes": ["The undoped crystal's own electrons and holes change the coefficient by 10 μV/K or more up to 10¹⁸ per cm³ at 300 K, up to 10¹⁹ at 600 K and up to 10²⁰ at 900 K, and the second set's often at heavier doping and lower temperature too. Those values hang on the gap, and on giving electrons and holes the same relaxation time. r²SCAN usually makes a gap too narrow. HSE06 gives these bands a gap of 0.62 eV.", "The bands have a gap of 0.16 eV, against a gap of 0.43 eV without spin–orbit coupling.", "Within 0.3 eV of their bottom, the conduction bands have minima at L (3 valleys). Valleys with a barrier of under 15 meV between them count as one.", "A null Seebeck coefficient at one doping is where the Fermi level would lie over 0.5 eV beyond the gap, which wasn't calculated.", "The highest power factor is sought among the dopings of 10¹⁷ to 10²¹ per cm³ that give the coefficient the carriers' own sign, and leave the Fermi level within 0.5 eV of the gap. At 900 K its coefficient is under 100 μV/K in size, so the carriers' own conduction of heat would leave a poor thermoelectric."]}, "run_times": {"this_property": ["r²SCAN+SOC single point with band energies, 4 runs (5 atoms, 243 k-points): from 4 s (bands at 60 k-points) to 13 s (bands at 88 k-points) on 16 vCPUs, summing to 35 s.", "BoltzTraP2, band interpolation and Boltzmann transport (5 atoms, 4 bands, 532 irreducible k-points): 49 s on 4 vCPUs (AMD EPYC).", "BoltzTraP2, band interpolation and search for valleys (5 atoms, 4 bands, 532 irreducible k-points): 40 s on 4 vCPUs (AMD EPYC).", "Together these used 15 vCPU-minutes."]}}